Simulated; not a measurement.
{"formula": "CsV(SO4)2", "space_group": "R-3", "property": "band gap", "method": {"name": "HSE06, without phonons or spin–orbit coupling", "program": "dft", "known_error": "In our tests on seven magnetic oxides of Ti or V, HSE06's gap was 0.9 to 2.2 eV wider than the measured one."}, "notes": ["The least direct gap is taken within one spin.", "Excitations within a partly filled d shell can absorb light far below this gap.", "Coordinates of k are in the reciprocal axes of the conventional cell.", "The remaining notes are on the crystal's structure and ground state.", "r²SCAN+U can choose the wrong magnetic order, or give one to a crystal that really has none."], "caution": "The crystal's structure or ground state is in some doubt; see the notes after the results.", "values": {"band_gap_eV": 3.28, "gap_type": "indirect", "valence_top_at": "zone-boundary point k = (0.5, 0, 0.5)", "conduction_bottom_at": "Γ", "least_direct_gap_eV": 3.47, "least_direct_gap_at": "zone-boundary point k = (0, 0.5, 1)", "sizes_of_the_largest_moments_within_atomic_spheres_μB": {"V": 1.58}}, "structure": {"cell": {"a": 4.885, "c": 26.464}, "sites": [["Cs", "3a", 0, 0, 0], ["V", "3b", 0, 0, 0.5], ["S", "6c", 0, 0, 0.2298], ["O", "6c", 0, 0, 0.2847], ["O", "18f", 0.0295, 0.4002, 0.8776]], "relaxed_in": "r²SCAN+U (U = 1 eV on V)", "starting_structure": "a calculated one from the Alexandria database"}, "ground_state": {"method": "r²SCAN+U", "program": "dft", "energy_above_hull_meV_per_atom": 0, "band_gap_eV": 1.61, "magnetic_order": "ferromagnetic", "kind_of_order_is_decided_in_this_method": false}, "notes_on_the_results": {"notes": ["Both edges belong to the majority spin.", "The remaining notes are on the crystal's structure and ground state.", "The magnetic order is undecided, since the lowest states are too close to rank with confidence."]}, "run_times": {"this_property": ["HSE06 single point with band energies (12 atoms, 49 k-points, bands at 3 k-points, spin-polarised): 35 s on 16 vCPUs (Intel Xeon)."]}}